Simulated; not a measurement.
{"formula": "MgZrRh2", "space_group": "P4/mmm", "property": "plasma frequency and Fermi velocity", "method": {"name": "r²SCAN", "program": "The DFT code and BoltzTraP2 26.3.1", "known_error": "In our tests on 28 metals, its plasma frequencies missed the measured ones by 13% in the median and were mostly too high, most of all in the magnets Fe and FeSn, at 1.7 and 2.6 times the measured."}, "notes": ["BoltzTraP2 interpolated the bands from 294 irreducible k-points. The sums over the Fermi surface are at 300 K, without spin–orbit coupling. The plasma frequency is Drude's, unscreened. All electrons are taken to have one mean free path λ, which isn't calculated. Correlations that make electrons heavier are left out."], "values": {"plasma_frequency_eV": 3.31, "rms_fermi_velocity_1e5_m_per_s": 6.72, "resistivity_times_mean_free_path_1e-16_ohm_m2": 31.3, "lowest_plasma_frequency_eV": 3.15, "highest_plasma_frequency_eV": 3.39, "resistivity_times_mean_free_path_along_best_axis_1e-16_ohm_m2": 31.0, "resistivity_times_mean_free_path_along_worst_axis_1e-16_ohm_m2": 32.0}, "structure": {"cell": {"a": 4.412, "c": 3.307}, "sites": [["Mg", "1a", 0, 0, 0], ["Zr", "1c", 0.5, 0.5, 0], ["Rh", "2e", 0, 0.5, 0.5]], "relaxed_in": "r²SCAN", "starting_structure": "a calculated one from the Open Quantum Materials Database"}, "ground_state": {"method": "r²SCAN", "program": "dft", "energy_above_hull_meV_per_atom": 21, "magnetic_order": "none"}, "notes_on_the_results": {"notes": ["The plasma frequency is 3.39 eV in the ab plane and 3.15 along c, with a root mean square of 3.31. On their own k-mesh, these sums have 0.15 states per eV and atom at the Fermi level.", "The resistivity times λ is 31.0 × 10⁻¹⁶ Ω m² in the ab plane and 32.0 along c, with a harmonic mean of 31.3.", "The remaining notes are on the crystal's structure and ground state.", "The crystal lies 21 meV per atom above another structure of this formula, one from the Materials Project in space group Fm-3m."]}, "run_times": {"this_property": ["r²SCAN single point with band energies, 3 runs (4 atoms, 686 k-points): from 10 s (bands at 120 k-points) to 15 s (bands at 320 k-points) on 4 vCPUs (Intel Xeon), summing to 36 s.", "BoltzTraP2, band interpolation and Boltzmann transport, 2 runs (4 atoms, 5 bands): 10 s (294 irreducible k-points) and 12 s (120 irreducible k-points) on 4 vCPUs (AMD EPYC).", "Together these used 3.9 vCPU-minutes."]}}